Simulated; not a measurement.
{"formula": "CdSbS2Cl", "space_group": "Pnma", "property": "self-trapping of a carrier as a small polaron", "of": {"carrier": "electron"}, "method": {"name": "r²SCAN supercell at one k-point, searched from several distortions in PBEsol, with the carrier's self-interaction avoided by taking its energy from an orbital of the distorted, neutral cell and its forces from a run with a twentieth of it, and corrected for the cell's size", "program": "VASP 6.6.1, with our DFT code for the permittivities, and pydefect 0.10.1 for the correction", "known_error": "In 34 cases in oxides and halides, of which only three were free holes, it agreed with measurement on whether a carrier traps itself."}, "notes": ["A starting distortion around a single atom was calculated for Sb and Cd, and for no other element.", "The values leave out spin–orbit coupling.", "The remaining notes are on the crystal's structure and ground state.", "The gap in r²SCAN is typically 20 to 30% too narrow, by our tests."], "values": {"trapping_energy_eV": 0.0}, "structure": {"cell": {"a": 9.689, "b": 3.923, "c": 12.589}, "sites": [["Cd", "4c", -0.0029, 0.25, 0.2321], ["Sb", "4c", 0.316, 0.25, 0.9654], ["S", "4c", 0.0516, 0.25, 0.6104], ["S", "4c", 0.2392, 0.25, 0.3324], ["Cl", "4c", 0.431, 0.25, 0.6084]], "relaxed_in": "r²SCAN", "starting_structure": "a measured one from the Crystallography Open Database"}, "ground_state": {"method": "r²SCAN", "program": "our DFT code", "energy_above_hull_meV_per_atom": 0, "magnetic_order": "none"}, "notes_on_the_results": {"notes": ["The supercell has 60 atoms, and its images lie 9.7 Å apart. In that cell, at one mean-value k-point, away from Γ, VASP relaxed four starting distortions with PBEsol, and then with r²SCAN the lowest that stayed localised and the likeliest that didn't. In r²SCAN, at that k-point, the undistorted cell's lowest empty orbital is 58% on Sb and 35% on S, counting only what lies within spheres about the atoms, which would miss much of it if it is s-like. The electron's level is the energy of the lowest empty orbital of the distorted, neutral cell.", "A localised electron is only metastable, and costs 0.23 eV more than a free one at the conduction-band bottom. So the trapping energy is given as 0. Its level lies 0.66 eV below that edge, and the distortion costs 0.89 eV.", "48% of its orbital is on one Sb, with 18% on one S nearby. The Sb's 5 bonds to S, of 2.48 to 2.97 Å, change by between −0.09 and +0.51 Å. The Sb moves 0.25 Å relative to those neighbours. Two other bonds of 2.97 Å, each between one S and one Sb, shorten by between 0.26 and 0.30 Å.", "These energies already include pydefect's correction for the cell's small size, mostly for the ions' polarisation beyond it. It lowers the electron's energy by 0.19 eV and deepens its level by 0.38 eV, but those parts depend on the supercell, and only the totals belong to the crystal. The correction uses a high-frequency permittivity of 6.0 to 8.8 by axis, and a static permittivity of 14 to 63 by axis."]}, "run_times": {"this_property": ["Our DFT code, r²SCAN single point, 2 runs (20 atoms): 15 s (20 k-points) and 27 s (84 k-points) on 4 vCPUs (AMD EPYC).", "Our DFT code, r²SCAN DFPT Γ-point phonons, permittivity and Born charges with their ground state (20 atoms, 40 k-points, further k-points of its own for the field's response): 2.2 min on 16 vCPUs (AMD EPYC).", "pydefect, finite-size charge corrections, 3 runs: 4 to 9 s each on 4 vCPUs (AMD EPYC), summing to 21 s."]}}